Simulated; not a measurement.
{"formula": "BaMo(BO3)2", "space_group": "P-1", "property": "relaxed structure and formation energy", "method": {"name": "r²SCAN+U (U = 2.7 eV on Mo)", "program": "our DFT code", "known_error": "On oxides and halides with a U in our tests, it missed measured formation enthalpies by 0.03 eV per atom and volumes by 1% on average. Its competing phases and elements may have used any of our builds. Put on one zero, their energies agreed within 0.13 meV per atom in nine of ten, but about one magnetic run in fifty ended in another state."}, "notes": ["A learned potential took the relaxation's first steps, and DFT finished it. No distortion of lower symmetry was looked for, except any that an order of spins or orbitals brings, so the crystal may be unstable against one.", "The hull is built from a list of measured and predicted phases of these elements, in the same method. Most of those were relaxed by a learned potential and then loosely by DFT, which in a few left the potential's cell as it was.", "The energies of the metals with a U, and of O₂, F₂ and Cl₂, each have a shift that is fitted to measured formation enthalpies.", "A label such as O1 counts that element's sites, in the structure's order.", "The formation energy is relative to bcc Ba, Mo's fitted energy, α-rhombohedral B and O₂'s fitted energy.", "Our list of phases has no other structure of this formula, so none was compared.", "In r²SCAN+U, our DFT code puts Mo₂O₃, of which our lists have no measured sample, 0.2 eV per Mo below a mixture of Mo and MoO₂, with the metal at its fitted energy. VASP, whose U acts on other orbitals, puts it 0.1 eV above. So the energy of a reaction in which trivalent Mo changes its valence is unsure by a few tenths of an eV per Mo, which can bear on the energy above the hull. The U also works against Mo–Mo bonds, and removes the pairs of MoO₂'s measured structure.", "Its gap is called direct or indirect in the zone of the magnetic cell, which is twice as large as the crystal's primitive cell and folds its bands.", "The gap in r²SCAN+U may be too narrow, but a U on Mo or W can also open a gap in a crystal that is really a metal.", "r²SCAN+U can choose the wrong magnetic order, or give one to a crystal that really has none.", "With a U, an order of the d orbitals can distort a crystal far more than it really does."], "caution": "Some of these results are doubtful; see the notes after them.", "structure": {"cell": {"a": 5.026, "b": 5.113, "c": 6.322, "alpha": 91.62, "beta": 111.6, "gamma": 119.34}, "sites": [["Ba", "1a", 0, 0, 0], ["Mo", "1g", 0, 0.5, 0.5], ["B", "2i", 0.462, 0.2264, 0.6999], ["O", "2i", 0.2284, 0.5505, 0.2912], ["O", "2i", 0.2457, 0.3155, 0.7012], ["O", "2i", 0.3977, 0.9395, 0.7209]], "relaxed_in": "r²SCAN+U (U = 2.7 eV on Mo)", "before_relaxation": {"source": "a calculated one from the Alexandria database", "space_group": "R-3", "cell": {"a": 5.178, "c": 17.137}, "sites": [["Ba", "3a", 0, 0, 0], ["Mo", "3b", 0, 0, 0.5], ["B", "6c", 0, 0, 0.2347], ["O", "18f", 0.0325, 0.4618, 0.9049]]}}, "values": {"formation_energy_eV_per_atom": -2.692, "energy_above_hull_meV_per_atom": 29, "band_gap_eV": 1.59, "gap_is_direct": false, "least_direct_gap_eV": 1.63, "density_g_per_cm3": 4.58, "volume_Å3_per_atom": 12.72, "magnetic_order": "antiferromagnetic", "kind_of_order_is_decided_in_this_method": true, "net_moment_μB_per_formula_unit": 0.0, "dimensions_of_bonding": 3, "is_polar": false, "nearest_neighbours_Å": {"B–O": 1.36, "Mo–O": 1.99, "Ba–O": 2.74}, "neighbours": {"Ba": "8 O (2 at 2.74, 4 at 2.76 and 2 at 3.22 Å) [4 more O at 3.36 to 3.40 Å]", "Mo": "6 O (2 at 1.99, 2 at 2.02 and 2 at 2.09 Å) [MoO₆ octahedron]", "B": "3 O (1 at 1.36, 1 at 1.37 and 1 at 1.39 Å)", "O1": "1 B at 1.39 Å, 1 Mo at 1.99 Å (B–O–Mo 135°) and 1 Ba at 2.76 Å", "O2": "1 B at 1.37 Å, 1 Mo at 2.02 Å (B–O–Mo 138°) and 1 Ba at 2.76 Å", "O3": "1 B at 1.36 Å, 1 Mo at 2.09 Å (B–O–Mo 131°) and 2 Ba at 2.74 and 3.22 Å"}, "shortest_distances_of_other_pairs_Å": {"Ba–B": 3.33}, "lowest_mixture_of_other_formulas": [{"formula": "BaB2O4", "space_group": "P2_1/c", "share_of_atoms": 0.467, "formation_energy_eV_per_atom": -2.987, "structure_is_from": "our own calculations"}, {"formula": "MoBO3", "space_group": "R-3c", "share_of_atoms": 0.333, "formation_energy_eV_per_atom": -2.383, "structure_is_by_analogy": true}, {"formula": "BaMoO4", "space_group": "I4_1/a", "share_of_atoms": 0.2, "formation_energy_eV_per_atom": -2.666, "structure_is_from": "the Materials Project"}], "energy_above_that_mixture_meV_per_atom": 29}, "notes_on_the_results": {"notes": ["The crystal's relaxation began in space group R-3 with 10 atoms in the primitive cell, and didn't keep that symmetry.", "Through its 8 O, Ba shares edges with 2 Ba, 2 Mo and 2 B, and corners with 4 Mo and 4 B. Through its 6 O, Mo shares edges with 2 Ba, and corners with 4 Ba and 6 B. Through its 3 O, B shares an edge with 1 Ba, and corners with 2 Ba and 3 Mo.", "The BaB₂O₄ in the mixture lies 8 meV per atom below a measured form, which is in space group R3c (COD 2015570).", "Occupations of the d shells' natural orbitals, out of 1 for each spin, with U = 2.7 eV on Mo: Mo, majority 0.98 × 2, 0.36, 0.32, 0.26 and minority 0.32, 0.30, 0.19, 0.15, 0.14.", "The electrons with a U may settle in several states, and this is the lowest that a search found in this cell. The orbitals with a U have less symmetry than the starting structure, and the atoms were free to follow."]}, "run_times": {"relaxation_and_ground_state": ["The learned potential PET-MAD, first guess at the structure, which DFT may not use (10 atoms): 19 s on 4 vCPUs (AMD EPYC).", "Our DFT code, r²SCAN+U single point (10 atoms, 81 k-points, spin-polarised): 14 s on 4 vCPUs (AMD EPYC).", "Our DFT code, r²SCAN+U search for the lowest filling of the orbitals, 3 runs (spin-polarised, light settings): from 20 s (20 atoms, 18 k-points) to 64 s (10 atoms, 3×3×3 k-mesh) on 4 vCPUs (AMD EPYC), summing to 2.2 min.", "Our DFT code, r²SCAN+U single point, 13 runs: from 11 s (10 atoms, 80 k-points, light settings) to 20 s (10 atoms, 90 k-points, spin-polarised) on 4 vCPUs (AMD EPYC), summing to 3.4 min.", "Our DFT code, r²SCAN+U single point, 10 runs (spin-polarised): from 7 s (20 atoms, 40 k-points, light settings) to 24 s (20 atoms, 144 k-points) on 16 vCPUs (AMD EPYC), summing to 1.8 min.", "Our DFT code, r²SCAN+U relaxation, 2 runs (10 atoms, spin-polarised): 35 s (196 k-points, 10 steps) and 35 s (90 k-points, 19 steps) on 16 vCPUs (AMD EPYC).", "Our DFT code, r²SCAN+U single point with band energies, 2 runs (20 atoms, 144 k-points, spin-polarised): 24 s (bands at 44 k-points) and 35 s (bands at 139 k-points) on 16 vCPUs (AMD EPYC).", "Together these used 88 vCPU-minutes."]}}